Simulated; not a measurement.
{"material": "Ni(111) on NaTaO₃(001) (orthorhombic perovskite structure)", "family": "metal films on oxides and halides", "design": {"metal": "Ni(111)", "substrate": "NaTaO3(001)"}, "interface": "Ni(111) on NaTaO₃(001) (orthorhombic perovskite structure)", "metal_structure": "fcc", "model": "A clean film on a clean face, at 0 K. It is strained to a common cell with at least six of its atoms to a layer, and never to a smaller one or a multiple of that, even where the two lattices match, so it usually meets the face at many different sites. The work of adhesion is the work to part them, or twice the metal's surface energy if that is less. The contact angle follows from it by the Young–Dupré equation.", "method": "r²SCAN+rVV10 with PAW at 450 eV, in the DFT code. The learned potential PET-MAD searched for the face's reconstruction and the film's placing, and DFT relaxed the lowest that it found, with the ceramic's lower half held and the film's outer layers rigid. There is no dipole correction. Each material's crystal and surface energy, and an insulator's band edges, were calculated once beforehand, and aren't among this design's timed runs.", "check_against_measurements": {"summary": "The work of adhesion was compared with published wetting, mostly read at second hand (Harding 1970, Ogino 1973, Li 1992, Gladkikh 2015, and others). Nearly all is of liquid drops, whose works were divided by 0.78, the median ratio of the liquids' measured tensions to the calculated surface energies. On 46 pairs, changes were 0.73 J/m² off, against 0.84 for predicting none, but changes of substrate alone were no better than predicting none, and Fe, Co and Ni on silica came out about 1 J/m² too low. So the least change is supported only for a change of metal. A single contact angle, fitted to all pairs, does better, at 0.60. Pairs that reacted in the laboratory were left out, though some are allowed here, such as Ti on MgO. The angle was not scored, and the height and the barrier are unchecked. Three pairs that were found later, on Y₂O₃ and BaTiO₃, were missed by 0.4 to 0.6 J/m², and leave those figures nearly as they are. Only 16 of the listed crystals were compared, so the rest are unchecked, as are films of Sb, Bi and compounds.", "properties": {"work of adhesion": {"bar": "missed, with an error in a change of 0.73 J/m² where at most 0.45 was allowed, and 73% of signs right where 80% were needed", "least_change_taken_as_resolved": "0.8 J/m²"}}, "failed": {"a work of adhesion's change between two substrates": "an error in a change of 0.68 J/m², against a bar of 0.45 and 0.60 for predicting no change"}}, "warnings": ["A barrier below about 1 eV may be no barrier at all, since r²SCAN's Fermi level stops near its own conduction edge, which lies up to 0.8 eV below HSE06's.", "The pair was screened for reactions by a potential with no spin, which can miss this metal's.", "There is no Hubbard U, and no spin unless the metal is a magnet, so electrons that pass to the oxide's cations are poorly described."], "work_of_adhesion_J_per_m2": 1.19, "work_to_part_J_per_m2": 1.19, "work_to_part_before_sides_relax_J_per_m2": 1.95, "work_to_part_by_PET_MAD_J_per_m2": 0.86, "given_back_as_sides_relax_J_per_m2": {"film": 0.08, "ceramic": 0.68}, "contact_angle_degrees": 121, "metal_surface_energy_J_per_m2": 2.47, "ceramic_surface_energy_mean_of_both_faces_J_per_m2": 1.4, "first_layer_above_highest_ceramic_atom_angstrom": 1.56, "first_layer_to_nearest_ceramic_atom": {"Ni–O": {"least_angstrom": 1.89, "mean_angstrom": 2.44, "film_atoms": 24, "film_atoms_near_the_least": 13, "near_means_within_angstrom": 0.35}, "Ni–Na": {"least_angstrom": 2.76, "mean_angstrom": 3.24, "film_atoms": 24, "film_atoms_near_the_least": 11, "near_means_within_angstrom": 0.35}, "Ni–Ta": {"least_angstrom": 2.69, "mean_angstrom": 3.26, "film_atoms": 24, "film_atoms_near_the_least": 10, "near_means_within_angstrom": 0.35}}, "in_the_top_angstrom_of_a_cell_of_the_bare_face": "4 O and 2 Na", "area_angstrom2": 127.8, "film_principal_strains": [0.0529, -0.0277], "angle_as_laid_between_film_shortest_in_plane_bond_and_face_shortest_repeat_degrees": 32.0, "k_mesh": [3, 2, 1], "electron_barrier_with_HSE06_edges_eV": 0.39, "ceramic_HSE06_gap_on_its_mesh_eV": 4.28, "barrier_range_over_the_middle_atoms_eV": 0.52, "barrier_definition": "The bulk's HSE06 conduction edge, lined up on the electrostatic potential at the slab's middle atoms, less the slab's r²SCAN+rVV10 Fermi level. The range is the span of those atoms' line-ups. That span is between single sites of a thin, relaxed slab, and isn't the mean's error. In 173 test designs the innermost atoms alone moved the mean by at most about 0.25 eV.", "bulk_HSE06_and_r2SCAN_edges_seconds_on_16_CPUs": 293, "crystals": ["NaTaO₃ is indexed in Pnma, with a = 5.504 Å, b = 7.742 Å, c = 5.435 Å, as DFT relaxed it. It started from the Crystallography Open Database's entry 2310716, which PET-MAD relaxed first."], "structure_relaxed_by_PET_MAD": {"cell_angstrom": [[0.0, 7.742, 0.0], [-16.511, 0.0, 0.0], [0.0, 0.0, 28.707]], "elements": ["O", "O", "O", "O", "O", "O", "O", "O", "O", "Na", "Na", "Na", "Ta", "Ta", "Ta", "Ta", "Ta", "Ta", "Na", "Na", "Na", "O", "O", "O", "O", "O", "O", "O", "O", "O", "O", "O", "O", "O", "O", "O", "O", "O", "O", "Na", "Na", "Na", "Ta", "Ta", "Ta", "Ta", "Ta", "Ta", "Na", "Na", "Na", "O", "O", "O", "O", "O", "O", "O", "O", "O", "O", "O", "O", "O", "O", "O", "O", "O", "O", "Na", "Na", "Na", "Ta", "Ta", "Ta", "Ta", "Ta", "Ta", "Na", "Na", "Na", "O", "O", "O", "O", "O", "O", "O", "O", "O", "O", "O", "O", "O", "O", "O", "O", "O", "O", "Na", "Na", "Na", "Ta", "Ta", "Ta", "Ta", "Ta", "Ta", "Na", "Na", "Na", "O", "O", "O", "O", "O", "O", "O", "O", "O", "Ni", "Ni", "Ni", "Ni", "Ni", "Ni", "Ni", "Ni", "Ni", "Ni", "Ni", "Ni", "Ni", "Ni", "Ni", "Ni", "Ni", "Ni", "Ni", "Ni", "Ni", "Ni", "Ni", "Ni", "Ni", "Ni", "Ni", "Ni", "Ni", "Ni", "Ni", "Ni", "Ni", "Ni", "Ni", "Ni", "Ni", "Ni", "Ni", "Ni", "Ni", "Ni", "Ni", "Ni", "Ni", "Ni", "Ni", "Ni", "Ni", "Ni", "Ni", "Ni", "Ni", "Ni", "Ni", "Ni", "Ni", "Ni", "Ni", "Ni", "Ni", "Ni", "Ni", "Ni", "Ni", "Ni", "Ni", "Ni", "Ni", "Ni", "Ni", "Ni", "Ni", "Ni", "Ni", "Ni", "Ni", "Ni", "Ni", "Ni", "Ni", "Ni", "Ni", "Ni", "Ni", "Ni", "Ni", "Ni", "Ni", "Ni", "Ni", "Ni", "Ni", "Ni", "Ni", "Ni"], "positions_angstrom": [[-9.337, 3.806, 5.5], [-3.833, 3.806, 5.5], [-14.84, 3.806, 5.5], [-9.337, 0.068, 5.5], [-3.833, 0.068, 5.5], [-14.841, 0.068, 5.5], [-11.215, 5.808, 6.092], [-5.712, 5.808, 6.092], [-0.208, 5.808, 6.092], [-8.126, 1.936, 6.284], [-2.622, 1.936, 6.284], [-13.63, 1.936, 6.284], [-10.788, 7.708, 6.546], [-5.284, 7.708, 6.546], [-16.292, 7.708, 6.546], [-10.788, 3.908, 6.546], [-5.284, 3.908, 6.546], [-16.292, 3.908, 6.546], [-8.124, 5.808, 6.002], [-2.62, 5.808, 6.002], [-13.628, 5.808, 6.002], [-5.733, 1.937, 6.453], [-0.23, 1.937, 6.453], [-11.237, 1.937, 6.453], [-7.195, 4.049, 7.518], [-1.692, 4.049, 7.518], [-12.699, 4.049, 7.518], [-7.195, 7.566, 7.518], [-1.692, 7.566, 7.518], [-12.699, 7.566, 7.518], [-9.961, 4.083, 8.182], [-4.457, 4.083, 8.182], [-15.465, 4.083, 8.182], [-9.961, 7.533, 8.182], [-4.457, 7.533, 8.182], [-15.465, 7.533, 8.182], [-8.395, 1.936, 8.829], [-2.891, 1.936, 8.829], [-13.899, 1.936, 8.829], [-5.512, 5.808, 9.321], [-0.009, 5.808, 9.321], [-11.016, 5.808, 9.321], [-8.111, 0.017, 9.145], [-2.607, 0.017, 9.145], [-13.615, 0.017, 9.145], [-8.111, 3.856, 9.145], [-2.607, 3.856, 9.145], [-13.614, 3.856, 9.145], [-10.753, 1.936, 9.333], [-5.249, 1.936, 9.333], [-16.257, 1.936, 9.333], [-8.199, 5.807, 9.508], [-2.695, 5.807, 9.508], [-13.703, 5.807, 9.508], [-6.666, 3.581, 10.346], [-1.162, 3.581, 10.346], [-12.169, 3.581, 10.346], [-6.666, 0.29, 10.346], [-1.162, 0.29, 10.346], [-12.169, 0.29, 10.346], [-9.424, 3.703, 10.822], [-3.902, 3.612, 10.84], [-14.925, 3.625, 10.823], [-9.423, 0.17, 10.822], [-3.902, 0.261, 10.84], [-14.926, 0.248, 10.823], [-11.138, 5.808, 11.681], [-5.432, 5.808, 11.693], [-16.48, 5.808, 11.682], [-8.102, 1.933, 11.822], [-2.54, 1.934, 11.916], [-13.556, 1.936, 11.829], [-10.944, 0.009, 11.963], [-5.379, 0.029, 11.976], [-16.398, 0.02, 11.986], [-10.945, 3.868, 11.962], [-5.379, 3.846, 11.976], [-16.398, 3.856, 11.986], [-8.297, 5.803, 11.823], [-2.727, 5.805, 11.845], [-13.737, 5.806, 11.934], [-5.708, 1.937, 12.3], [-0.199, 1.937, 12.287], [-10.973, 1.937, 12.267], [-7.129, 4.164, 13.107], [-1.655, 4.159, 13.124], [-12.713, 3.884, 13.022], [-7.132, 7.452, 13.104], [-1.657, 7.457, 13.123], [-12.713, 7.733, 13.022], [-9.881, 4.164, 13.579], [-4.379, 3.961, 13.618], [-15.373, 3.966, 13.594], [-9.882, 7.454, 13.58], [-4.381, 7.654, 13.619], [-15.374, 7.648, 13.594], [-8.478, 1.936, 14.322], [-2.79, 1.936, 14.489], [-14.086, 1.935, 14.932], [-5.532, 5.802, 14.601], [-16.36, 5.806, 14.698], [-10.977, 5.805, 14.767], [-8.204, 7.738, 14.607], [-2.634, 7.728, 14.728], [-13.619, 7.749, 14.738], [-8.204, 3.862, 14.607], [-2.632, 3.882, 14.728], [-13.62, 3.861, 14.738], [-10.818, 1.931, 14.582], [-5.302, 1.934, 14.645], [-16.417, 1.934, 14.597], [-8.244, 5.807, 15.147], [-3.078, 5.807, 15.078], [-13.768, 5.807, 14.756], [-6.67, 3.58, 15.774], [-0.948, 3.795, 15.686], [-11.879, 3.705, 15.448], [-6.673, 0.3, 15.773], [-0.949, 0.075, 15.684], [-11.88, 0.161, 15.452], [-18.263, 4.491, 17.29], [-18.262, 7.136, 17.289], [-20.262, 5.814, 17.019], [-22.358, 4.504, 17.237], [-18.322, 9.683, 17.386], [-20.323, 8.413, 17.266], [-22.355, 7.125, 17.234], [-24.555, 5.814, 17.163], [-26.532, 4.491, 17.323], [-20.325, 10.957, 17.269], [-22.351, 9.685, 17.4], [-24.46, 8.414, 17.222], [-26.533, 7.137, 17.322], [-28.612, 5.814, 17.434], [-30.682, 4.558, 17.283], [-24.461, 10.959, 17.222], [-26.51, 9.686, 17.359], [-28.601, 8.34, 17.238], [-30.683, 7.067, 17.29], [-16.189, 5.813, 17.471], [-28.6, 11.032, 17.237], [-30.698, 9.684, 16.997], [-16.208, 8.344, 17.184], [-16.207, 11.026, 17.181], [-16.789, 4.488, 19.293], [-16.789, 7.137, 19.293], [-18.836, 5.813, 19.186], [-20.914, 4.575, 19.17], [-16.796, 9.685, 19.23], [-18.88, 8.379, 19.278], [-20.914, 7.052, 19.167], [-22.994, 5.814, 19.193], [-25.042, 4.527, 19.223], [-18.88, 10.989, 19.278], [-20.914, 9.684, 19.277], [-22.972, 8.371, 19.279], [-25.042, 7.099, 19.222], [-27.108, 5.813, 19.277], [-29.197, 4.488, 19.278], [-22.973, 10.997, 19.279], [-25.026, 9.684, 19.23], [-27.122, 8.4, 19.267], [-29.198, 7.138, 19.28], [-31.225, 5.812, 19.305], [-27.122, 10.969, 19.267], [-29.18, 9.684, 19.162], [-31.252, 8.438, 19.148], [-31.252, 10.933, 19.147], [-15.324, 4.522, 21.205], [-15.324, 7.103, 21.205], [-17.388, 5.812, 21.205], [-19.452, 4.522, 21.205], [-15.324, 9.684, 21.205], [-17.388, 8.393, 21.205], [-19.452, 7.103, 21.205], [-21.516, 5.812, 21.205], [-23.579, 4.522, 21.205], [-17.388, 10.974, 21.205], [-19.452, 9.684, 21.205], [-21.516, 8.393, 21.205], [-23.579, 7.103, 21.205], [-25.643, 5.812, 21.205], [-27.707, 4.522, 21.205], [-21.516, 10.974, 21.205], [-23.579, 9.684, 21.205], [-25.643, 8.393, 21.205], [-27.707, 7.103, 21.205], [-29.771, 5.812, 21.205], [-25.643, 10.974, 21.205], [-27.707, 9.684, 21.205], [-29.771, 8.393, 21.205], [-29.771, 10.974, 21.205], [-18.076, 4.522, 23.207], [-18.076, 7.103, 23.207], [-20.14, 5.812, 23.207], [-22.203, 4.522, 23.207], [-18.076, 9.684, 23.207], [-20.14, 8.393, 23.207], [-22.203, 7.103, 23.207], [-24.267, 5.812, 23.207], [-26.331, 4.522, 23.207], [-20.14, 10.974, 23.207], [-22.203, 9.684, 23.207], [-24.267, 8.393, 23.207], [-26.331, 7.103, 23.207], [-28.395, 5.812, 23.207], [-30.459, 4.522, 23.207], [-24.267, 10.974, 23.207], [-26.331, 9.684, 23.207], [-28.395, 8.393, 23.207], [-30.459, 7.103, 23.207], [-16.012, 5.812, 23.207], [-28.395, 10.974, 23.207], [-30.459, 9.684, 23.207], [-16.012, 8.393, 23.207], [-16.012, 10.974, 23.207]]}, "structure_relaxed_by_DFT": {"cell_angstrom": [[0.0, 7.742, 0.0], [-16.511, 0.0, 0.0], [0.0, 0.0, 28.707]], "elements": ["O", "O", "O", "O", "O", "O", "O", "O", "O", "Na", "Na", "Na", "Ta", "Ta", "Ta", "Ta", "Ta", "Ta", "Na", "Na", "Na", "O", "O", "O", "O", "O", "O", "O", "O", "O", "O", "O", "O", "O", "O", "O", "O", "O", "O", "Na", "Na", "Na", "Ta", "Ta", "Ta", "Ta", "Ta", "Ta", "Na", "Na", "Na", "O", "O", "O", "O", "O", "O", "O", "O", "O", "O", "O", "O", "O", "O", "O", "O", "O", "O", "Na", "Na", "Na", "Ta", "Ta", "Ta", "Ta", "Ta", "Ta", "Na", "Na", "Na", "O", "O", "O", "O", "O", "O", "O", "O", "O", "O", "O", "O", "O", "O", "O", "O", "O", "O", "Na", "Na", "Na", "Ta", "Ta", "Ta", "Ta", "Ta", "Ta", "Na", "Na", "Na", "O", "O", "O", "O", "O", "O", "O", "O", "O", "Ni", "Ni", "Ni", "Ni", "Ni", "Ni", "Ni", "Ni", "Ni", "Ni", "Ni", "Ni", "Ni", "Ni", "Ni", "Ni", "Ni", "Ni", "Ni", "Ni", "Ni", "Ni", "Ni", "Ni", "Ni", "Ni", "Ni", "Ni", "Ni", "Ni", "Ni", "Ni", "Ni", "Ni", "Ni", "Ni", "Ni", "Ni", "Ni", "Ni", "Ni", "Ni", "Ni", "Ni", "Ni", "Ni", "Ni", "Ni", "Ni", "Ni", "Ni", "Ni", "Ni", "Ni", "Ni", "Ni", "Ni", "Ni", "Ni", "Ni", "Ni", "Ni", "Ni", "Ni", "Ni", "Ni", "Ni", "Ni", "Ni", "Ni", "Ni", "Ni", "Ni", "Ni", "Ni", "Ni", "Ni", "Ni", "Ni", "Ni", "Ni", "Ni", "Ni", "Ni", "Ni", "Ni", "Ni", "Ni", "Ni", "Ni", "Ni", "Ni", "Ni", "Ni", "Ni", "Ni"], "positions_angstrom": [[-9.337, 3.806, 5.5], [-3.833, 3.806, 5.5], [-14.84, 3.806, 5.5], [-9.337, 0.068, 5.5], [-3.833, 0.068, 5.5], [-14.841, 0.068, 5.5], [-11.215, 5.808, 6.092], [-5.712, 5.808, 6.092], [-0.208, 5.808, 6.092], [-8.126, 1.936, 6.284], [-2.622, 1.936, 6.284], [-13.63, 1.936, 6.284], [-10.788, 7.708, 6.546], [-5.284, 7.708, 6.546], [-16.292, 7.708, 6.546], [-10.788, 3.908, 6.546], [-5.284, 3.908, 6.546], [-16.292, 3.908, 6.546], [-8.124, 5.808, 6.002], [-2.62, 5.808, 6.002], [-13.628, 5.808, 6.002], [-5.733, 1.937, 6.453], [-0.23, 1.937, 6.453], [-11.237, 1.937, 6.453], [-7.195, 4.049, 7.518], [-1.692, 4.049, 7.518], [-12.699, 4.049, 7.518], [-7.195, 7.566, 7.518], [-1.692, 7.566, 7.518], [-12.699, 7.566, 7.518], [-9.961, 4.083, 8.182], [-4.457, 4.083, 8.182], [-15.465, 4.083, 8.182], [-9.961, 7.533, 8.182], [-4.457, 7.533, 8.182], [-15.465, 7.533, 8.182], [-8.395, 1.936, 8.829], [-2.891, 1.936, 8.829], [-13.899, 1.936, 8.829], [-5.512, 5.808, 9.321], [-0.009, 5.808, 9.321], [-11.016, 5.808, 9.321], [-8.111, 0.017, 9.145], [-2.607, 0.017, 9.145], [-13.615, 0.017, 9.145], [-8.111, 3.856, 9.145], [-2.607, 3.856, 9.145], [-13.614, 3.856, 9.145], [-10.753, 1.936, 9.333], [-5.249, 1.936, 9.333], [-16.257, 1.936, 9.333], [-8.199, 5.807, 9.508], [-2.695, 5.807, 9.508], [-13.703, 5.807, 9.508], [-6.666, 3.581, 10.346], [-1.162, 3.581, 10.346], [-12.169, 3.581, 10.346], [-6.666, 0.29, 10.346], [-1.162, 0.29, 10.346], [-12.169, 0.29, 10.346], [-9.418, 3.71, 10.793], [-3.896, 3.608, 10.816], [-14.92, 3.62, 10.802], [-9.418, 0.163, 10.793], [-3.896, 0.265, 10.815], [-14.92, 0.253, 10.802], [-11.142, 5.808, 11.661], [-5.412, 5.807, 11.652], [-16.46, 5.808, 11.654], [-8.101, 1.936, 11.814], [-2.519, 1.936, 11.913], [-13.561, 1.936, 11.845], [-10.94, 0.004, 11.964], [-5.371, 0.022, 11.966], [-16.385, 0.013, 11.988], [-10.94, 3.867, 11.964], [-5.371, 3.85, 11.966], [-16.385, 3.859, 11.987], [-8.313, 5.807, 11.827], [-2.723, 5.808, 11.857], [-13.716, 5.808, 11.984], [-5.678, 1.936, 12.281], [-0.17, 1.936, 12.275], [-10.91, 1.936, 12.242], [-7.126, 4.162, 13.043], [-1.636, 4.157, 13.086], [-12.69, 3.843, 12.98], [-7.127, 7.454, 13.042], [-1.637, 7.458, 13.085], [-12.689, 7.773, 12.982], [-9.874, 4.194, 13.554], [-4.382, 3.986, 13.596], [-15.362, 3.987, 13.578], [-9.874, 7.423, 13.555], [-4.382, 7.629, 13.596], [-15.362, 7.628, 13.578], [-8.46, 1.937, 14.248], [-2.786, 1.937, 14.394], [-14.067, 1.937, 14.89], [-5.513, 5.808, 14.607], [-16.369, 5.807, 14.669], [-11.006, 5.807, 14.737], [-8.172, 7.747, 14.564], [-2.613, 7.737, 14.698], [-13.58, 7.754, 14.733], [-8.173, 3.867, 14.564], [-2.614, 3.879, 14.699], [-13.579, 3.861, 14.731], [-10.782, 1.934, 14.556], [-5.263, 1.937, 14.625], [-16.376, 1.938, 14.581], [-8.146, 5.808, 15.066], [-3.009, 5.808, 15.02], [-13.639, 5.807, 14.638], [-6.66, 3.554, 15.707], [-0.956, 3.749, 15.652], [-11.857, 3.673, 15.411], [-6.661, 0.322, 15.705], [-0.955, 0.126, 15.65], [-11.858, 0.197, 15.414], [-18.222, 4.501, 17.313], [-18.223, 7.124, 17.313], [-20.242, 5.812, 17.068], [-22.323, 4.49, 17.228], [-18.282, 9.684, 17.341], [-20.284, 8.406, 17.26], [-22.322, 7.135, 17.228], [-24.491, 5.812, 17.161], [-26.489, 4.506, 17.32], [-20.283, 10.962, 17.26], [-22.318, 9.685, 17.379], [-24.414, 8.397, 17.233], [-26.488, 7.122, 17.319], [-28.58, 5.814, 17.403], [-30.646, 4.55, 17.28], [-24.415, 10.971, 17.233], [-26.466, 9.684, 17.351], [-28.555, 8.345, 17.255], [-30.647, 7.077, 17.28], [-16.144, 5.813, 17.425], [-28.555, 11.023, 17.254], [-30.66, 9.684, 17.056], [-16.173, 8.342, 17.195], [-16.172, 11.026, 17.194], [-16.772, 4.508, 19.292], [-16.772, 7.119, 19.292], [-18.824, 5.813, 19.222], [-20.897, 4.554, 19.186], [-16.776, 9.685, 19.23], [-18.851, 8.392, 19.279], [-20.897, 7.072, 19.186], [-22.967, 5.813, 19.194], [-25.04, 4.526, 19.23], [-18.852, 10.978, 19.279], [-20.907, 9.684, 19.261], [-22.966, 8.375, 19.282], [-25.04, 7.101, 19.229], [-27.106, 5.814, 19.273], [-29.179, 4.498, 19.282], [-22.966, 10.994, 19.282], [-25.022, 9.684, 19.233], [-27.107, 8.405, 19.267], [-29.179, 7.129, 19.282], [-31.213, 5.813, 19.296], [-27.107, 10.964, 19.267], [-29.172, 9.685, 19.2], [-31.237, 8.424, 19.177], [-31.236, 10.945, 19.177], [-15.333, 4.523, 21.225], [-15.333, 7.104, 21.225], [-17.397, 5.814, 21.225], [-19.461, 4.523, 21.225], [-15.333, 9.685, 21.225], [-17.397, 8.394, 21.225], [-19.461, 7.104, 21.225], [-21.525, 5.814, 21.225], [-23.588, 4.523, 21.225], [-17.397, 10.975, 21.225], [-19.461, 9.685, 21.225], [-21.525, 8.394, 21.225], [-23.588, 7.104, 21.225], [-25.652, 5.814, 21.225], [-27.716, 4.523, 21.225], [-21.525, 10.975, 21.225], [-23.588, 9.685, 21.225], [-25.652, 8.394, 21.225], [-27.716, 7.104, 21.225], [-29.78, 5.814, 21.225], [-25.652, 10.975, 21.225], [-27.716, 9.685, 21.225], [-29.78, 8.394, 21.225], [-29.78, 10.975, 21.225], [-18.085, 4.523, 23.226], [-18.085, 7.104, 23.226], [-20.149, 5.814, 23.226], [-22.212, 4.523, 23.226], [-18.085, 9.685, 23.226], [-20.149, 8.394, 23.226], [-22.212, 7.104, 23.226], [-24.276, 5.814, 23.226], [-26.34, 4.523, 23.226], [-20.149, 10.975, 23.226], [-22.212, 9.685, 23.226], [-24.276, 8.394, 23.226], [-26.34, 7.104, 23.226], [-28.404, 5.814, 23.226], [-30.468, 4.523, 23.226], [-24.276, 10.975, 23.226], [-26.34, 9.685, 23.226], [-28.404, 8.394, 23.226], [-30.468, 7.104, 23.226], [-16.021, 5.814, 23.226], [-28.404, 10.975, 23.226], [-30.468, 9.685, 23.226], [-16.021, 8.394, 23.226], [-16.021, 10.975, 23.226]]}, "run_times": ["search of a film's placings with PET-MAD (216 atoms): 552 s on 16 vCPUs (AMD EPYC).", "r²SCAN+rVV10 relaxation of a slab (216 atoms): 1,570 s on 60 vCPUs (Intel Xeon).", "r²SCAN+rVV10 relaxation of a slab, 4 runs (96 to 120 atoms): 126 to 1,717 s each on 16 vCPUs (AMD EPYC, Intel Xeon).", "r²SCAN+rVV10 levels of a slab (216 atoms): 545 s on 60 vCPUs (Intel Xeon)."]}